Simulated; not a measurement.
{"formula": "SrNi10P6", "space_group": "Pnma", "property": "plasma frequency and Fermi velocity", "method": {"name": "r²SCAN", "program": "The DFT code and BoltzTraP2 26.3.1", "known_error": "In our tests on 28 metals, its plasma frequencies missed the measured ones by 13% in the median and were mostly too high, most of all in the magnets Fe and FeSn, at 1.7 and 2.6 times the measured."}, "notes": ["BoltzTraP2 interpolated the bands from 2070 irreducible k-points. The sums over the Fermi surface are at 300 K, without spin–orbit coupling. The plasma frequency is Drude's, unscreened. All electrons are taken to have one mean free path λ, which isn't calculated. Correlations that make electrons heavier are left out."], "values": {"plasma_frequency_eV": 1.56, "rms_fermi_velocity_1e5_m_per_s": 1.5, "resistivity_times_mean_free_path_1e-16_ohm_m2": 33.4, "lowest_plasma_frequency_eV": 1.29, "highest_plasma_frequency_eV": 1.87, "resistivity_times_mean_free_path_along_best_axis_1e-16_ohm_m2": 25.6, "resistivity_times_mean_free_path_along_worst_axis_1e-16_ohm_m2": 47.0}, "structure": {"cell": {"a": 15.918, "b": 6.401, "c": 8.663}, "sites": [["Sr", "4c", 0.2491, 0.25, 0.0185], ["Ni", "4c", 0.0524, 0.25, 0.2248], ["Ni", "4c", 0.2052, 0.25, 0.3951], ["Ni", "4c", 0.2924, 0.25, 0.6342], ["Ni", "4c", 0.4615, 0.25, 0.808], ["Ni", "8d", 0.0753, 0.5513, 0.0478], ["Ni", "8d", 0.0769, 0.05, 0.4869], ["Ni", "8d", 0.0841, 0.5007, 0.7671], ["P", "4c", 0.0426, 0.25, 0.9425], ["P", "4c", 0.1568, 0.25, 0.6457], ["P", "4c", 0.3408, 0.25, 0.3876], ["P", "4c", 0.4592, 0.25, 0.082], ["P", "8d", 0.1447, 0.5081, 0.2683]], "relaxed_in": "r²SCAN", "starting_structure": "a measured one from the Crystallography Open Database"}, "ground_state": {"method": "r²SCAN", "program": "dft", "energy_above_hull_meV_per_atom": 3, "magnetic_order": "none"}, "notes_on_the_results": {"notes": ["The plasma frequency is 1.87 eV along b, 1.48 along c and 1.29 along a, with a root mean square of 1.56. On their own k-mesh, these sums have 0.54 states per eV and atom at the Fermi level.", "The resistivity times λ is 25.6 × 10⁻¹⁶ Ω m² along b, 33.9 along c and 47.0 along a, with a harmonic mean of 33.4."]}, "run_times": {"this_property": ["r²SCAN single point with band energies, 29 runs (68 atoms, 60 k-points): from 90 s (bands at 54 k-points) to 8.2 min (bands at 160 k-points) on 16 vCPUs, summing to 2.1 h.", "BoltzTraP2, band interpolation and Boltzmann transport, 6 runs (68 atoms): from 3 s (20 bands, 24 irreducible k-points) to 30 s (24 bands, 2,070 irreducible k-points) on 4 vCPUs (Intel Xeon), summing to 51 s.", "Together these used 34 vCPU-hours."]}}